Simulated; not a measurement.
{"material": "amorphous Hf₅₁Ti₂₇Al₂₂ oxide", "family": "amorphous high-κ oxides", "design": {"base": "Hf", "second": "Al", "second_percent": 22, "third": "Ti", "third_percent": 27, "fourth": null, "fourth_percent": 0, "nitrogen": 0}, "nominal_atomic_percent": {"Al": 7.61, "Hf": 17.65, "O": 65.4, "Ti": 9.34}, "method": "One cell of this glass, which learned potentials quenched from the melt and DFT then relaxed. One cell's values scatter about the glass's. Springs kept the hot anions from pairing. So fast a quench leaves more disorder than a real glass has, and the composition may really crystallise or unmix. VASP then calculated the cells in r²SCAN+rVV10 at one k-point, without spin. A cell counts as relaxed if no force is over 0.15 eV/Å. A learned potential proposes how the ions follow a strain or a field, and directions in which it slides are pinned. That can leave one cell's modulus a fifth too high. The moduli are Voigt's averages, an upper bound. Neighbours are counted within 1.32 times the cation's usual distance to its three nearest anions, and their means are over the cations. The mean bond length averages each kind of bond's median. The formation energy is from the elements' crystals and molecules, whose runs had their own cutoff and k-meshes, with no correction. The electrons' responses are plain r²SCAN's. The spectrum is of independent electrons on a finer mesh, with the empty bands raised by HSE06's shift. Tauc's line is fitted where α is 30,000 to 200,000 per cm, and no gap is given where it ends well below the cells' lowest transitions. The index is at 633 nm, from ε∞ in a finite field, with that spectrum's dispersion.", "check_against_measurements": {"summary": "Against measurements on dense films and bulk glasses of oxides and oxynitrides, this method's mean error, and its root-mean-square error in a change, were: density 1% low and 5% (45 cases); Young's modulus 18% low and 21% (29 cases); index 1% high and 3% (34 cases); dielectric constant κ 3% low and 37% (76 cases); Tauc gap 13% low and 23% (31 cases, and 1 with no value). Over amorphous materials of all sorts, they were 1% high and 2% for 50 bond lengths, and 1% high and 13% for 53 coordination numbers. No formation energy or thermal conductivity was compared.", "properties": {"density": {"bar": "met", "least_change_taken_as_resolved": "12%"}, "Young's modulus": {"bar": "missed, with an error in a change of 21% (23% among films), against a bar of 11% and 64% for predicting no change", "least_change_taken_as_resolved": "26%"}, "refractive index": {"bar": "missed, with an error in a change of 4.1% among films, against a bar of 3.5% and 19% for predicting no change", "least_change_taken_as_resolved": "7%"}, "dielectric constant κ": {"bar": "missed, with an error in a change of 37% (45% among films), against a bar of 15% and 90% for predicting no change", "least_change_taken_as_resolved": "57%"}, "Tauc gap": {"bar": "missed, with an error in a change of 23%, against a bar of 9% and 39% for predicting no change", "least_change_taken_as_resolved": "26%"}, "mean bond length": {"bar": "missed, with an error in a change of 2.7% among films, against a bar of 2% and 22% for predicting no change", "least_change_taken_as_resolved": "4%"}, "mean coordination number": {"bar": "missed, with an error in a change of 13% (15% among films), against a bar of 10% and 69% for predicting no change", "least_change_taken_as_resolved": "17%"}}}, "atoms_in_the_cell": {"Al": 8, "Hf": 18, "O": 66, "Ti": 9}, "density_g_per_cm3": 6.552, "youngs_modulus_gpa": 123.051, "mean_coordination": 5.657, "mean_bond_length_angstrom": 2.002, "formation_energy_ev_per_atom": -3.488, "static_dielectric_constant": 15.497, "refractive_index": 2.029, "tauc_gap_ev": 4.534, "bulk_modulus_gpa": 102.316, "shear_modulus_gpa": 47.344, "electronic_dielectric_constant": 3.98, "hse06_gap_between_levels_at_gamma_ev": 4.364, "failures": [], "structure_from_the_learned_potential": {"cubic_cell_side_angstrom": 10.761, "positions_angstrom": {"Al": [[1.008, 9.336, 5.874], [5.164, 7.746, 2.762], [3.627, 5.676, 2.45], [2.847, 0.444, 4.909], [10.608, 7.922, 10.355], [4.115, 0.524, 10.464], [1.515, 5.796, 9.634], [4.12, 8.914, 5.647]], "Hf": [[9.353, 3.897, 5.345], [1.403, 4.043, 3.484], [4.329, 4.057, 10.648], [4.496, 2.135, 2.514], [0.999, 0.185, 8.775], [9.266, 5.821, 8.607], [7.175, 8.178, 10.46], [1.466, 3.337, 6.805], [4.0, 1.266, 7.47], [0.777, 3.097, 10.734], [1.283, 7.748, 2.331], [3.803, 7.856, 0.086], [6.945, 9.267, 5.324], [6.759, 2.186, 5.177], [7.745, 3.073, 0.234], [9.48, 2.371, 8.371], [5.014, 6.836, 7.862], [6.51, 4.173, 8.11]], "O": [[10.249, 8.421, 1.32], [5.658, 8.15, 1.149], [2.984, 1.327, 3.467], [0.857, 2.373, 8.621], [10.439, 7.972, 3.619], [9.197, 5.886, 6.526], [5.419, 5.252, 6.46], [5.333, 0.422, 1.183], [7.112, 6.182, 8.281], [0.426, 2.987, 4.974], [10.632, 10.434, 5.187], [7.867, 9.4, 1.206], [7.739, 6.978, 2.576], [1.695, 9.672, 2.082], [3.778, 2.155, 0.506], [7.712, 1.552, 9.068], [2.64, 4.286, 5.267], [5.387, 7.915, 9.502], [3.46, 7.464, 6.494], [0.303, 7.132, 8.777], [4.338, 10.735, 5.894], [5.58, 2.523, 6.875], [2.186, 1.315, 6.32], [10.001, 0.548, 7.873], [9.64, 2.466, 10.42], [7.84, 1.509, 1.459], [10.277, 3.837, 7.177], [5.308, 0.397, 8.912], [1.149, 1.054, 0.12], [1.927, 5.953, 3.097], [5.303, 8.791, 4.168], [7.63, 9.472, 9.068], [1.419, 7.09, 0.346], [8.927, 7.194, 10.123], [5.849, 3.662, 1.707], [1.673, 5.395, 7.577], [6.137, 1.026, 3.566], [4.162, 5.813, 0.757], [10.289, 5.317, 4.206], [5.265, 6.016, 3.183], [2.481, 9.449, 4.891], [8.77, 1.975, 4.597], [0.195, 9.632, 10.079], [1.566, 9.412, 7.536], [2.364, 4.325, 10.2], [10.256, 0.532, 2.389], [0.593, 7.608, 5.999], [2.941, 0.843, 9.039], [5.028, 3.078, 4.46], [8.132, 4.659, 1.357], [8.114, 10.035, 3.613], [2.973, 7.039, 9.043], [8.295, 4.132, 9.146], [7.182, 0.275, 6.317], [5.707, 8.523, 6.688], [7.513, 4.137, 4.184], [0.524, 3.454, 1.878], [3.289, 3.904, 2.526], [7.913, 3.195, 6.715], [8.325, 7.935, 5.09], [4.802, 5.09, 8.924], [3.409, 3.239, 7.47], [10.715, 4.89, 9.836], [6.034, 3.208, 9.867], [3.434, 7.669, 2.27], [3.408, 9.703, 10.701]], "Ti": [[9.594, 0.468, 4.017], [6.928, 4.967, 2.666], [8.797, 8.369, 2.632], [6.916, 0.163, 2.013], [1.835, 7.183, 7.462], [0.474, 10.447, 1.091], [7.012, 0.165, 8.277], [4.306, 3.949, 5.911], [9.878, 6.875, 5.146]]}}, "structure_relaxed_by_dft": {"cubic_cell_side_angstrom": 10.76, "positions_angstrom": {"Al": [[1.003, 9.332, 5.873], [5.166, 7.75, 2.762], [3.623, 5.681, 2.447], [2.847, 0.443, 4.904], [10.605, 7.911, 10.345], [4.107, 0.529, 10.457], [1.512, 5.796, 9.626], [4.126, 8.908, 5.637]], "Hf": [[9.36, 3.896, 5.341], [1.407, 4.042, 3.488], [4.32, 4.067, 10.638], [4.5, 2.139, 2.514], [1.001, 0.181, 8.774], [9.264, 5.815, 8.593], [7.169, 8.169, 10.442], [1.463, 3.328, 6.809], [4.003, 1.271, 7.463], [0.786, 3.095, 10.727], [1.278, 7.741, 2.327], [3.8, 7.856, 0.082], [6.947, 9.274, 5.342], [6.764, 2.183, 5.183], [7.748, 3.083, 0.235], [9.481, 2.38, 8.377], [5.028, 6.835, 7.849], [6.511, 4.156, 8.111]], "O": [[10.255, 8.389, 1.311], [5.664, 8.137, 1.146], [2.978, 1.351, 3.475], [0.858, 2.371, 8.622], [10.422, 7.971, 3.62], [9.19, 5.863, 6.515], [5.43, 5.248, 6.46], [5.32, 0.423, 1.177], [7.113, 6.181, 8.285], [0.428, 2.987, 4.977], [10.638, 10.431, 5.172], [7.866, 9.399, 1.188], [7.748, 6.997, 2.633], [1.683, 9.669, 2.083], [3.776, 2.161, 0.498], [7.704, 1.578, 9.068], [2.637, 4.286, 5.266], [5.382, 7.905, 9.497], [3.46, 7.458, 6.481], [0.304, 7.126, 8.765], [4.342, 10.733, 5.89], [5.589, 2.527, 6.885], [2.191, 1.316, 6.322], [9.996, 0.546, 7.883], [9.64, 2.475, 10.429], [7.828, 1.506, 1.452], [10.282, 3.844, 7.18], [5.31, 0.416, 8.922], [1.147, 1.048, 0.111], [1.922, 5.953, 3.085], [5.308, 8.782, 4.174], [7.624, 9.491, 9.079], [1.427, 7.086, 0.335], [8.928, 7.197, 10.107], [5.852, 3.657, 1.724], [1.679, 5.38, 7.584], [6.145, 1.031, 3.556], [4.154, 5.82, 0.751], [10.296, 5.315, 4.206], [5.264, 6.015, 3.173], [2.481, 9.447, 4.893], [8.769, 1.971, 4.599], [0.194, 9.621, 10.076], [1.566, 9.406, 7.536], [2.362, 4.332, 10.195], [10.219, 0.494, 2.376], [0.598, 7.603, 6.001], [2.939, 0.844, 9.03], [5.03, 3.076, 4.47], [8.117, 4.694, 1.345], [8.104, 10.013, 3.618], [2.97, 7.04, 9.032], [8.295, 4.128, 9.139], [7.179, 0.29, 6.317], [5.698, 8.529, 6.703], [7.514, 4.121, 4.182], [0.54, 3.423, 1.882], [3.301, 3.91, 2.526], [7.918, 3.193, 6.715], [8.351, 7.971, 5.209], [4.801, 5.089, 8.916], [3.409, 3.238, 7.473], [10.714, 4.881, 9.828], [6.039, 3.219, 9.881], [3.433, 7.671, 2.269], [3.394, 9.709, 10.7]], "Ti": [[9.575, 0.456, 4.014], [6.918, 4.962, 2.673], [8.809, 8.384, 2.609], [6.902, 0.157, 2.005], [1.844, 7.17, 7.46], [0.47, 10.444, 1.077], [7.011, 0.184, 8.278], [4.302, 3.954, 5.91], [9.874, 6.881, 5.152]]}}, "run_times": ["melt and quench on the learned potential PET-MAD-S 1.6 (with VASP's single points, to correct its pressure), 6 runs (99 to 104 atoms): 6,904 to 10,964 s each on 4 vCPUs (AMD EPYC).", "r²SCAN+rVV10 relaxation in VASP, 6 runs (99 to 104 atoms): 438 to 1,363 s each on 16 vCPUs (AMD EPYC, Intel Xeon).", "r²SCAN response to a field in VASP, 4 runs (101 to 104 atoms): 1,141 to 1,822 s each on 16 vCPUs (AMD EPYC, Intel Xeon).", "r²SCAN+rVV10 force constants in VASP, 4 runs (101 to 104 atoms): 779 to 1,535 s each on 16 vCPUs (AMD EPYC, Intel Xeon).", "r²SCAN+rVV10 elastic constants in VASP, 6 runs (99 to 104 atoms): 1,010 to 2,900 s each on 16 vCPUs (AMD EPYC, Intel Xeon).", "HSE06 levels in VASP, 4 runs (101 to 104 atoms): 211 to 303 s each on 16 vCPUs (AMD EPYC, Intel Xeon).", "r²SCAN optical spectrum in VASP, 4 runs (101 to 104 atoms): 585 to 1,391 s each on 16 vCPUs (AMD EPYC, Intel Xeon)."]}